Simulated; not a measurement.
{"formula": "RuIrF6", "space_group": "R-3", "property": "phonon spectrum", "method": {"name": "harmonic phonons by finite displacements in r²SCAN", "program": "The DFT code for the forces and phonopy 4.13 for the interpolation, with our own scripts for the force constants and sums", "known_error": "In our tests of r²SCAN on magnetic insulators, mostly with a U, the highest optical frequency at Γ, without any longitudinal shift, was typically 1% from the measured one and at worst 35% (17 crystals), and the entropy, which lacks the spins' part, up to 22% too low (4)."}, "notes": ["The force constants are from frozen waves at 4 distinct wavevectors, on a superlattice that is at least 9 Å across.", "The LO–TO splitting is from Born charges and ε∞ found by perturbation theory with PBEsol+U, on the crystal as relaxed in PBEsol+U, with a U of 3.5 eV on Ru, so the longitudinal modes and the highest frequency are less sure than the rest.", "The optical frequencies at Γ are without the shift of the longitudinal modes.", "On a superlattice under 10 Å across the displacements may be off by 5% or more, since it has few of the long waves on which they rest.", "The sums over the modes are given whether or not the crystal survives to each temperature, and leave out anharmonicity, thermal expansion and the spins' part.", "An instability between the calculated wavevectors could be missed, as could a weak one to a uniform strain.", "The Debye temperature is that of a Debye spectrum with the same mean frequency, and can lie far from the usual one, which rests on the sound waves.", "The dispersion's lines are in the reciprocal axes of the conventional cell, and run from Γ up to the wave that doubles the primitive cell. A point with * is interpolated, which is least sure for the lowest branches, and can make a real mode imaginary. At ζ = 0 the longitudinal modes have their shift for that direction. On a superlattice under 10 Å across, a low mode with * can be off by half or more, as one was in our test of HfVGe.", "Wavevectors q are in the reciprocal axes of the conventional cell.", "The values leave out spin–orbit coupling.", "The remaining notes are on the crystal's structure and ground state.", "The magnetic orders were compared without spin–orbit coupling, which is strong on Ru, and can change which is lowest.", "r²SCAN can choose the wrong magnetic order, or give one to a crystal that really has none."], "caution": "The crystal's structure or ground state is in some doubt; see the notes after the results.", "values": {"has_imaginary_modes": false, "highest_frequency_cm-1": 599, "optical_frequencies_at_gamma_cm-1": [159, 159, 214, 214, 227, 227, 228, 229, 239, 322, 327, 327, 437, 442, 442, 539, 544, 544, 544, 544, 551], "highest_longitudinal_frequency_at_gamma_cm-1": 599, "frequencies_at_zone_boundary_cm-1": {"q = (0, 1/2, 1)": [78, 87, 98, 112, 133, 168, 182, 196, 207, 245, 260, 285, 300, 317, 337, 432, 457, 474, 536, 539, 543, 544, 544, 566], "q = (1/2, 0, 1/2)": [101, 112, 121, 123, 134, 148, 174, 186, 209, 213, 238, 255, 361, 380, 382, 397, 403, 421, 507, 512, 563, 566, 568, 572], "q = (0, 0, 3/2)": [102, 102, 127, 127, 131, 161, 199, 199, 210, 210, 218, 236, 378, 378, 379, 401, 405, 405, 514, 514, 565, 568, 568, 572]}, "dispersion_cm-1": {"(ζ, 0, 0)": {"ζ = 0": [0, 0, 0, 159, 159, 214, 216, 227, 227, 228, 229, 239, 322, 327, 327, 437, 442, 443, 539, 544, 545, 545, 551, 599], "ζ = 3/8*": [67, 69, 109, 141, 152, 171, 180, 188, 206, 229, 242, 255, 329, 354, 387, 401, 416, 445, 514, 519, 555, 560, 562, 583], "ζ = 3/4*": [57, 103, 122, 137, 145, 161, 175, 190, 208, 221, 245, 255, 320, 370, 383, 401, 414, 450, 512, 534, 538, 557, 570, 580], "ζ = 9/8*": [69, 71, 112, 142, 149, 179, 193, 198, 200, 223, 234, 248, 342, 345, 380, 405, 425, 437, 518, 522, 555, 561, 562, 584], "ζ = 3/2": [78, 87, 98, 112, 133, 168, 182, 196, 207, 245, 260, 285, 300, 317, 337, 432, 457, 474, 536, 539, 543, 544, 544, 566]}, "(ζ, ζ, 0)": {"ζ = 0": [0, 0, 0, 159, 159, 214, 216, 227, 227, 228, 229, 239, 322, 327, 327, 437, 442, 443, 539, 544, 545, 545, 551, 599], "ζ = 1/6*": [28, 77, 81, 145, 161, 178, 193, 203, 207, 228, 242, 250, 315, 359, 371, 413, 418, 448, 514, 537, 540, 556, 564, 591], "ζ = 1/4*": [49, 106, 115, 135, 149, 152, 178, 193, 197, 233, 247, 259, 311, 376, 387, 394, 413, 452, 510, 531, 538, 559, 567, 582], "ζ = 1/3*": [72, 102, 115, 121, 145, 151, 178, 188, 194, 244, 248, 268, 312, 351, 362, 411, 443, 456, 514, 528, 537, 560, 565, 573], "ζ = 1/2": [78, 87, 98, 112, 133, 168, 182, 196, 207, 245, 260, 285, 300, 317, 337, 432, 457, 474, 536, 539, 543, 544, 544, 566]}, "(0, 0, ζ)": {"ζ = 0": [0, 0, 0, 159, 159, 214, 214, 227, 227, 228, 229, 241, 322, 327, 327, 437, 442, 442, 544, 544, 545, 545, 551, 596], "ζ = 3/8*": [28, 28, 36, 158, 158, 213, 213, 218, 222, 222, 234, 237, 330, 332, 332, 434, 439, 439, 533, 533, 552, 554, 554, 594], "ζ = 3/4*": [56, 56, 72, 154, 154, 202, 208, 208, 215, 215, 226, 238, 347, 347, 347, 424, 430, 430, 523, 523, 555, 562, 562, 587], "ζ = 9/8*": [84, 84, 107, 141, 141, 180, 201, 201, 211, 211, 220, 237, 366, 366, 366, 411, 416, 416, 516, 516, 560, 566, 566, 578], "ζ = 3/2": [102, 102, 127, 127, 131, 161, 199, 199, 210, 210, 218, 236, 378, 378, 379, 401, 405, 405, 514, 514, 565, 568, 568, 572]}}, "density_of_states": {"bin_width_cm-1": 40, "percent_of_modes": [1, 4, 8, 9, 12, 9, 8, 2, 7, 4, 7, 5, 4, 13, 8]}, "mean_frequency_cm-1": 318, "mean_frequency_by_element_cm-1": {"Ru": 250, "Ir": 183, "F": 352}, "debye_temperature_of_the_mean_frequency_K": 611, "widest_gap_cm-1": 33, "branch_groups": [{"branches": 12, "range_cm-1": [0, 285], "kinetic_energy_percent": {"F": 61, "Ir": 21, "Ru": 18}}, {"branches": 6, "range_cm-1": [300, 474], "kinetic_energy_percent": {"F": 86}}, {"branches": 6, "range_cm-1": [507, 599], "kinetic_energy_percent": {"F": 91}}], "zero_point_energy_meV_per_atom": 59.2, "vibrational_free_energy_meV_per_atom": {"50 K": 59, "100 K": 57, "200 K": 47, "298 K": 29, "600 K": -65, "1000 K": -245}, "vibrational_entropy_J_per_K_mol_atoms": {"50 K": 1.6, "100 K": 5.6, "200 K": 14.2, "298 K": 21.5, "600 K": 36.9, "1000 K": 49.2}, "isochoric_heat_capacity_J_per_K_mol_atoms": {"50 K": 3.3, "100 K": 8.7, "200 K": 16.3, "298 K": 20.0, "600 K": 23.5, "1000 K": 24.4}, "isochoric_specific_heat_at_298_K_J_per_g_K": 0.393, "mean_on_site_force_constant_N_per_m": {"Ru": 506, "Ir": 603, "F": 168}, "rms_displacement_along_one_axis_at_298_K_Å": {"Ru": 0.072, "Ir": 0.072, "F": 0.103}, "rms_displacement_along_one_axis_at_0_K_Å": {"Ru": 0.032, "Ir": 0.028, "F": 0.059}, "rms_displacement_by_axis_at_298_K_Å": {"Ru": {"c": 0.073, "perpendicular to c": 0.072}, "Ir": {"c": 0.071, "perpendicular to c": 0.072}, "F": {"c": 0.112, "perpendicular to c": 0.099}}}, "structure": {"cell": {"a": 4.968, "c": 13.674}, "sites": [["Ru", "3a", 0, 0, 0], ["Ir", "3b", 0, 0, 0.5], ["F", "18f", 0.0036, 0.3388, 0.7511]], "relaxed_in": "r²SCAN", "starting_structure": "a calculated one from the Alexandria database"}, "ground_state": {"method": "r²SCAN", "program": "dft", "energy_above_hull_meV_per_atom": 20, "magnetic_order": "ferromagnetic", "kind_of_order_is_decided_in_this_method": false}, "notes_on_the_results": {"notes": ["The zone's boundary is listed only where a wave doubles the cell. The softest mode there has 55% of its kinetic energy on Ir, 24% on Ru and 21% on F.", "The forces are those of its calculated ferromagnetic order at 0 K.", "The remaining notes are on the crystal's structure and ground state.", "The magnetic order is undecided, since the lowest states are too close to rank with confidence.", "Without a U, the gap in r²SCAN of a compound with moments on an open d shell can be several times too narrow."]}, "run_times": {"this_property": ["r²SCAN single point, 43 runs (spin-polarised): from 10 s (8 atoms, 648 k-points) to 70 s (16 atoms, 324 k-points) on 16 vCPUs (AMD EPYC), summing to 32 min.", "PBEsol+U single point, 5 runs (8 atoms, spin-polarised): from 5 s (4×4×4 k-mesh, light settings) to 15 s (432 k-points) on 4 vCPUs (AMD EPYC), summing to 39 s.", "PBEsol+U search for the lowest filling of the orbitals, 2 runs (8 atoms, 3×3×3 k-mesh, spin-polarised, light settings): 3 to 13 s each on 4 vCPUs (AMD EPYC).", "PBEsol+U relaxation (8 atoms, 98 k-points, spin-polarised, 6 steps): 12 s on 4 vCPUs (AMD EPYC).", "PBEsol+U single point with band energies, 3 runs (8 atoms, 432 k-points, spin-polarised): from 14 s (bands at 38 k-points) to 20 s (bands at 140 k-points) on 4 vCPUs (AMD EPYC), summing to 50 s.", "PBEsol+U DFPT permittivity and Born charges with their ground state (8 atoms, 245 k-points, further k-points of its own for the field's response, spin-polarised): 29 s on 16 vCPUs (AMD EPYC).", "phonopy, phonon spectrum and thermal properties from given force constants (8 atoms): 3 s on 4 vCPUs (AMD EPYC).", "phonopy, phonon density of states from given force constants (8 atoms): 2 s on 4 vCPUs (AMD EPYC).", "phonopy, phonon dispersion from given force constants (8 atoms): 1 s on 4 vCPUs (AMD EPYC).", "Together these used 8.9 vCPU-hours."]}}